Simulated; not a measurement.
{"step": "CH3O* → HCHO* + H*", "face": "Mo(110)", "about": "Part of a network of reactions for the thermal atomic layer deposition of Mo on itself. The slab was cut from the crystal at rev-vdW-DF2's lattice (a = 3.149 Å), and is 6.7 Å thick, with its lowest 50% of atoms held. In rev-vdW-DF2's tests of this slab with Cl, CO and an adatom, a finer k-mesh than the energies' moved an energy of adsorption by up to 0.03 eV (1.5%), a wider cell (where the site was the same) by 0.02 eV (0.8%), and more held layers by 0.02 eV (0.9%), where the percentages are of those energies' mean size. ", "method": "Plane-wave PAW DFT in our DFT code. rev-vdW-DF2 made the structures and vibrations, from starts that learned potentials proposed, and r²SCAN+rVV10, optB88-vdW and RPBE are single points on those structures. optB88-vdW is close kin to rev-vdW-DF2, so their agreement shows little, and RPBE has no dispersion, so it binds large fragments too weakly. A star marks what is adsorbed. Each fragment is alone in its cell on a clean face, where a film that grows is crowded and rough. Energies are electronic, with no zero-point energy unless they say so. The slab is Mo64, with its lowest 32 atoms held, in a cell of 1.12 nm² by 22.5 Å, with a dipole correction. Its k-mesh is 2×2 shifted for structures and 3×3 for energies, which are extrapolated from a Gaussian smearing of 0.2 eV. Each energy had a search for lower electronic states. rev-vdW-DF2's also tested for a magnet, and the other methods have spin only where it found one. Wavenumbers are with the slab held still, so by the reduced mass the stretch of a bond to one of its atoms is too low, by up to about half where that atom is much the lighter. Reactants and products are each at their lowest found, and apart, from runs that aren't among those timed here. Atoms count as bonded within 1.22 times the sum of their covalent radii plus 0.1 Å, and hollows of different stacking aren't told apart.", "search": "The learned potential PET-MAD began 18 scans and 40 guesses with the bonds half made, and refined the lowest, which it also tried at 24 other places. Another learned potential climbed from 32 copies of the lowest tops. DFT tried 3 of the lowest paths, and a lower one may exist. Moves between sites and conformers are taken to be faster than the step. One calculator jumped between all these structures, which is the likely cause of any warning on its trajectory's energy.", "known_errors": ["Against 15 barriers of small molecules on Ru, Rh, Ir and NiAl, derived from measurements (three are those of functionals that match molecular beams, one of them RPBE), the mean absolute error was 0.41 eV (46% of the mean size) in rev-vdW-DF2, 0.50 (55%) in r²SCAN+rVV10, 0.35 (39%) in optB88-vdW and 0.16 (18%) in RPBE. On average rev-vdW-DF2 put the 7 from the gas 0.56 eV (77%) too low, the 5 splittings on the surface 0.29 eV (31%) too low and the 3 recombinations 0.28 eV (22%) too high. In rev-vdW-DF2, 29 differences between them of over 0.2 eV (0.87 on average) were 58% off, and 86% had the right sign. So rev-vdW-DF2 missed our pass mark (0.2 eV and 25%, with differences under 50% off and 85% right in sign). RPBE met it. Trends between faces are barely tested. No measured case had a halogen, a precursor or a large ligand, or was on Mo or a silicide.", "A random 162 steps were searched again on PET-MAD alone, about three times as hard and from another seed. In rev-vdW-DF2 its top was over 0.1 eV lower (about 14% of a typical barrier) in 24, and that much higher in 11. Only 10 of the lower ones were converged saddles that lead to the products, and those were at most 0.5 eV lower.", "As a test of the program alone, VASP made r²SCAN+rVV10 single points on the same structures for 1099 steps of smaller fragments without spin. Its barriers differed from our DFT code's by a mean 0.004 eV (0.6% of their mean size), and by at most 0.03."], "outcome": "The top is a saddle that was converged on DFT's forces, with a negative curvature along its mode. DFT relaxations from its two sides gave the structures before and after it. Those could stop at 0.05 eV/Å, so either may be a shelf and no true minimum.", "top_above_the_reactants_eV": {"rev-vdW-DF2": 0.88, "r²SCAN+rVV10": 0.88, "optB88-vdW": 0.96, "RPBE": 0.97, "range": "0.09 eV, 10% of their mean size (0.08 eV without RPBE)"}, "reaction_energy_eV": {"rev-vdW-DF2": -0.23, "r²SCAN+rVV10": -0.32, "optB88-vdW": -0.11, "RPBE": -0.08, "range": "0.24 eV, 130% of their mean size (0.21 eV without RPBE)", "signs": "agree"}, "rates": {"about": "By transition-state theory, at kT/h over the highest in free energy of the top and the two sides, with no tunnelling, diffusion or count of equivalent paths. Where two fragments meet, a constant is per site, and is to be multiplied by both coverages. The adsorbate's atoms vibrate harmonically on a rigid slab, with imaginary modes and those under 50 cm⁻¹ raised to that, which understates the entropy of what is loosely bound.", "°C": [200, 300, 400], "forward": {"rev-vdW-DF2_zero_point_change_to_the_top_eV": -0.18, "rev-vdW-DF2_prefactor_over_the_top_at_300_°C_per_s": "3.1e+12", "log10_rate_constant_per_s": {"rev-vdW-DF2": [5.1, 6.4, 7.4], "r²SCAN+rVV10": [5.0, 6.3, 7.3], "optB88-vdW": [4.1, 5.7, 6.7], "RPBE": [4.0, 5.6, 6.6], "range": [1.1, 0.8, 0.8], "range_without_RPBE": [1.0, 0.7, 0.7]}}, "backward": {"rev-vdW-DF2_zero_point_change_to_the_top_eV": 0.01, "rev-vdW-DF2_prefactor_over_the_top_at_300_°C_per_s": "2.0e+13", "log10_rate_constant_per_s": {"rev-vdW-DF2": [1.4, 3.5, 5.0], "r²SCAN+rVV10": [0.3, 2.6, 4.3], "optB88-vdW": [1.7, 3.7, 5.2], "RPBE": [1.8, 3.9, 5.3], "range": [1.5, 1.3, 1.0], "range_without_RPBE": [1.4, 1.1, 0.9]}}}, "in_rev-vdW-DF2": {"apart": {"CH3O*": "O to 3 Mo", "HCHO*": "C to 3 Mo; H to 1 Mo; O to 2 Mo", "H*": "H to 3 Mo"}, "along_the_path": {"before": {"eV_against_the_top_on_the_structures_mesh": -0.86, "parting_C1–H3_Å": 1.1, "bonded": "O to 3 Mo"}, "top": {"eV_against_the_top_on_the_structures_mesh": 0.0, "parting_C1–H3_Å": 1.55, "bonded": "C to 1 Mo; H to 1 Mo; O to 3 Mo"}, "after": {"eV_against_the_top_on_the_structures_mesh": -0.7, "parting_C1–H3_Å": 2.59, "bonded": "C to 1 Mo; H to 3 Mo; O to 3 Mo"}}, "at_the_top": {"bonds_to_the_slab_Å": {"C1–Mo(s)": [2.31], "H3–Mo(s)": [1.83], "O5–Mo(s)": [2.17, 2.18, 2.33]}, "own_bonds_Å": {"C1–H2": 1.1, "C1–H4": 1.1, "C1–O5": 1.4}, "bader_charge_e": -0.83, "bader_charges_e": {"C1": 0.34, "H2": 0.06, "H3": -0.17, "H4": 0.07, "O5": -1.13}, "work_function_eV": {"clean": 4.84, "with_it": 4.42}, "d_band_centre_of_the_bonded_atoms_when_clean_eV": -0.21, "largest_move_of_a_slab_atom_Å": 0.13, "wavenumbers_cm-1": "994i 148 168 300 334 350 408 773 951 1123 1159 1412 1661 2963 3047", "structure_Å": "C1 0.00 0.00 2.27; H2 0.33 -0.81 2.94; H3 1.35 -0.17 1.53; H4 -0.16 0.96 2.79; O5 -1.10 -0.39 1.50; Mo(s) 0.49 0.57 0.09; Mo(s) -2.33 0.64 0.05; Mo(s) -1.27 -2.03 0.07"}}, "run_times": ["a search for a fragment's poses with the learned potential PET-MAD (69 atoms): 102 s on 16 vCPUs (AMD EPYC).", "a search for a step's saddles with the learned potential PET-MAD (69 atoms): 427 s on 16 vCPUs (AMD EPYC).", "rev-vdW-DF2 search for a saddle and its ends in our DFT code, with the learned potential PET-MAD choosing the steps (69 atoms): 652 s on 16 vCPUs (AMD EPYC).", "rev-vdW-DF2 relaxation of a slab in our DFT code (64 atoms): 29 s on 16 vCPUs (AMD EPYC).", "rev-vdW-DF2 single point on a slab in our DFT code, with a search for lower electronic states, 3 runs (64 to 69 atoms): 19 to 242 s each on 16 vCPUs (AMD EPYC).", "r²SCAN+rVV10 single point on a slab in our DFT code, with a search for lower electronic states, 2 runs (64 to 69 atoms): 117 to 123 s each on 16 vCPUs (AMD EPYC).", "optB88-vdW single point on a slab in our DFT code, with a search for lower electronic states, 2 runs (64 to 69 atoms): 37 to 59 s each on 16 vCPUs (AMD EPYC).", "RPBE single point on a slab in our DFT code, with a search for lower electronic states, 2 runs (64 to 69 atoms): 32 to 41 s each on 16 vCPUs (AMD EPYC).", "searches for saddles and their ends with a learned potential, and not DFT (69 atoms): 20 s on one shared H100.", "rev-vdW-DF2 force constants of an adsorbate by finite differences in our DFT code (69 atoms): 408 s on 16 vCPUs (AMD EPYC)."]}